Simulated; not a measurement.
{"formula": "Ba2Mg3Zn6", "space_group": "Cmmm", "property": "orbital make-up of the electronic states", "method": {"name": "r²SCAN, with Löwdin's projections of the states", "program": "our DFT code", "known_error": "In our tests on 61 crystals, our DFT code and VASP agreed within 0.05 eV on a centre and 1 point on a share nine times in ten, but another choice of orbitals often changes a share by 10 to 60% of itself, and typically moves a centre by 0.1 eV, or by 0.3 for an early metal's d and 0.7 for a metal's p."}, "notes": ["Our DFT code projects the states on free atoms' orbitals, made orthogonal by Löwdin's method, and our own script averages over energy, so counts and shares are approximate.", "A shell's centre is the mean energy of the middle 80% of its filled states, over all its element's atoms, and its marks are the means around their 10% and 90% points. Its count includes its share of the bonds, so a formally empty shell has one too.", "In our tests against measurement (in arXiv:1505.05245 and arXiv:2007.11150), r²SCAN put the d states of Zn and Cd 1.6 to 3.2 eV too high.", "Energies are from the Fermi level, and states are counted down to −17 eV. A shell may have gaps between its marks, so its centre is a mean and needn't be a level. Weight in a distant band can pull a mark far out, and the centre too.", "Densities of states are of both spins, and are converged to about 5%, except beside narrow peaks and in dips. Those at the Fermi level are averaged over about 0.1 eV, so beside a steep edge they take in its tail.", "The empty d shell of Ba is projected on for the shares, and not for the counts.", "The d shell of Ba is wide enough to take in part of the neighbours' states, so its weight at the Fermi level can be too high.", "These states are calculated without spin–orbit coupling, which would split Ba 5p."], "caution": "Some of these results are doubtful; see the notes after them.", "values": {"filled_shells": {"Ba 5p": {"electrons_per_atom": 6.0, "centre_eV": -13.81, "lower_mark_eV": -13.9, "upper_mark_eV": -13.7}, "Zn 3d": {"electrons_per_atom": 10.0, "centre_eV": -7.37, "lower_mark_eV": -7.8, "upper_mark_eV": -7.0}}, "states_at_the_fermi_level_per_eV_per_atom": 0.58, "mean_states_per_eV_per_atom_in_ranges_from_the_fermi_level": {"−1.5 to 0 eV": 0.47, "−0.3 to 0 eV": 0.65, "0 to 0.3 eV": 0.51, "0 to 1.5 eV": 0.48}, "shares_at_the_fermi_level_percent": {"Ba 5d": 37, "Zn 3d": 1, "the rest": 63}, "states_at_the_fermi_level_per_eV_per_atom_of_its_element": {"Ba 5d": 1.16, "Zn 3d": 0.006}}, "structure": {"cell": {"a": 9.912, "b": 12.174, "c": 4.592}, "sites": [["Ba", "4i", 0, 0.2134, 0], ["Mg", "2c", 0.5, 0, 0.5], ["Mg", "4g", 0.2947, 0, 0], ["Zn", "4h", 0.1229, 0, 0.5], ["Zn", "8q", 0.2156, 0.3474, 0.5]], "relaxed_in": "r²SCAN", "starting_structure": "a calculated one from the Alexandria database"}, "ground_state": {"method": "r²SCAN", "program": "our DFT code", "energy_above_hull_meV_per_atom": 55, "magnetic_order": "none"}, "notes_on_the_results": {"notes": ["Within 1.5 eV of the Fermi level the density of states, per eV and atom and averaged over about 0.1 eV, is highest (0.69) at −0.25 eV. Within 1.5 eV of the Fermi level it is lowest (0.28) at the lower end of that range.", "The rest of the states lies in shells that aren't named, such as most elements' outer s, or in no orbital, as between the atoms. At the Fermi level it is so large that the named shells are a poor description. Most metals' empty p shells aren't projected on, so their neighbours' counts and shares take in part of that weight."]}, "run_times": {"this_property": ["Our DFT code, r²SCAN single point with density of states, 2 runs (11 atoms, 200 k-points, 1,134-point k-mesh for the density of states): 28 to 31 s each on 16 vCPUs (AMD EPYC).", "Of these, the runs added for the analysis of the shells (methods run: r²SCAN) used 8.3 vCPU-minutes.", "Of these, the runs added for the analysis of the Fermi level (methods run: r²SCAN) used 7.5 vCPU-minutes.", "A calculation may also rest on runs that weren't added for it."]}}